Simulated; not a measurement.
{"title": "Selective deposition: binding and first reactions of MoOCl₄ [tetrachlorooxomolybdenum] on bare NiAl(110)", "notation": "A star marks what is bound to the surface.", "series": [{"series": "Selective deposition: MoOCl₄ [tetrachlorooxomolybdenum] on each surface", "what_changes": "the surface"}, {"series": "Selective deposition: each precursor on bare NiAl(110)", "what_changes": "the precursor"}], "method": {"slab": "The slab was cut from the bulk crystal, with 4 atomic layers. The lowest 2 are held at the bulk's places. For this record DFT relaxed all but the 32 held atoms of the slab's 64 (Al₃₂Ni₃₂), in a periodic cell of 11.43 by 9.90 Å at 125° (0.92 nm²) that is 25 Å high.", "dft": "Plane-wave PAW DFT, with a cutoff of 540 eV (around which the plane waves fade out), a 3×3 mesh of k-points centred on Γ, Gaussian smearing of 0.2 eV and a dipole correction. Each gas is one molecule in a box, at the same cutoff. Structures were converged on r²SCAN+rVV10's own forces, to 0.03 eV/Å unless a doubt says otherwise, by our optimiser, in which a learned potential only chooses the next point. Each energy is then a single point with a search for lower electronic states, magnetic ones included. The values in optB88-vdW, rev-vdW-DF2 and RPBE are such single points on r²SCAN+rVV10's structures, and not those methods' own minima or saddles. RPBE has no dispersion term, so can put a state that dispersion binds, as it does a large adsorbed molecule, far too high.", "search_for_poses": "Poses of the whole molecule were proposed by the learned potential PET-MAD-S 1.6.0 and another learned potential, from 208 starts and by brief heating. DFT relaxed 6 of the lowest. The bound state is the lowest that stayed whole, of those and of the reactions' own starts, and a lower one may exist.", "search_for_reactions": "The sorts of reaction were chosen by rule, from the molecule's groups and the face's sites. Each was searched with the potential PET-MAD (PET-MAD-S 1.6, learned from r²SCAN without spin), with D3(BJ) added, from many docked starts at a few sites of each kind and from the lowest poses, by climbing from half-made bonds and by driving them. DFT followed the likeliest paths of the likeliest sorts, going by their tops and by how firmly their products are held. A product is its own path's, and a lower one may lie at another site. A saddle has a negative curvature in DFT, and was followed down on both sides. No barrier was searched for between the gas, the bound state and a path's own start. A lower path, or another reaction altogether, may exist.", "warnings": "The optimiser's points go through the program's interface for dynamics, which can warn of a trajectory's energy whenever the search jumps to an unrelated structure. A real change of electronic state at a given structure shows against its single point, and is then listed as a doubt.", "states": "All of these are r²SCAN+rVV10's, unless a key names another method. An atom's number is its place in the cell, and a bonded neighbour is any atom within about 1.3 times the sum of the covalent radii, which at a saddle can be a mere contact. Energies count from the surface before the step, with any arriving gas far away. An imaginary wavenumber is from DFT's curvature along a direction that the optimiser's model gave, so its size is a lower limit. Atoms' moments are Hirshfeld's. Where a molecule has no bound empty level, its LUMO is a state of its box. The dipole is the whole cell's, and is positive where its positive end is on top. Lists of vibrations hold the other atoms still, and so can give a smaller imaginary one. Positions are those of the molecule and the atoms that hold it, with the vacuum along +z."}, "known_errors": ["This method's transition states missed our check against measurements: r²SCAN+rVV10 put 18 of 19, mostly of small molecules on silicon and metals, lower against the gas than experiments do, and was off by 0.38 eV on average (76% of their mean size, or 3.7 decades in a rate at 250 °C), and rev-vdW-DF2 by 0.30 eV (59%). A second check judged r²SCAN+rVV10's mean errors by pass marks that we fixed beforehand. Its measurements are mostly of small molecules, and its desorptions mostly of weakly bound ones, near 200 K. The 55 free-energy barriers to desorption from metals were 22% off, mostly too high, which passes, but is no better than guessing one value for all (rev-vdW-DF2 was 30% off, mostly too low, and misses). Without Au and Ag r²SCAN+rVV10's error is 32%, which would miss. The 31 on bare oxides and graphite were 18% off, which passes (rev-vdW-DF2 was 29% off, and misses). The 20 prefactors of desorption were 1.5 decades off, mostly too high, which only just passes, but is no better than guessing one value for all. The 16 free-energy barriers to a first reaction on metals were 26% off, mostly too low, which misses (rev-vdW-DF2 was 26% off, mostly too low, and misses). The 14 free-energy barriers to a layer's decomposition on metals were 51% off, mostly too high, which misses, and is no better than guessing one value for all (rev-vdW-DF2 was 50% off, and misses). The worst was four times too high, in a perfect layer that left its fragments no free site, and 3 more layers gave no value. The 10 chances that a precursor reacts at a collision were 4.2 decades off, too high in 8, which misses, and is no better than guessing one value for all (rev-vdW-DF2 was 4.0 decades off, too high in 8, and misses). About half of those references are our estimates from the dose that saturates a face, whereas the calculation is for its best site. The 12 chances that H₂ or CH₄ reacts at a collision with a metal were 1.6 decades off, too high in 12, which passes (rev-vdW-DF2 was 1.0 decades off, too high in 10, and passes). The 43 full layers' densities were 27% off, which misses. On metals the outcome was right for 42 of 43 molecules that react on heating, and 18 of 27 that leave whole, which misses. Another 5 of its slowest cases hadn't ended. No rate was checked for a precursor of Mo, Ru or Hf, on a native oxide, or for any precursor on a layer.", "In r²SCAN+rVV10, 39 bound states moved by 0.02 eV on average (1% of the binding), and by 0.2 eV at most. The tops of 34 fastest reactions moved by 0.11 eV (11% of the barrier): four were lower by 0.1 to 0.5 eV, and three were higher, the worst by 0.8 and 1.2 eV. Once a slower reaction's top fell by 0.5 eV, which made it the fastest. Both searches share their potentials and their rules for sites, so they can miss the same path.", "Outside the rates, energies are electronic ones, extrapolated to no smearing, with no zero-point, thermal or entropy terms and no spin–orbit coupling. They hold for this slab and coverage, and the slab's size wasn't varied for this case.", "The face is one ideal slab, without steps, defects or impurities other than any that its description names, and it carries one such molecule in each cell.", "These are calculated steps on ideal slabs, and no forecast of whether or where a film grows, even where the methods agree. A rule that we built on such steps called 22 of 50 published cases of selective deposition rightly (44%), where always saying “no selectivity” gets 25."], "binding": {"value": {"quantity": "adsorption energy, which is negative where it binds. With its sign turned it's the barrier to desorption, if none lies in the way of adsorption", "eV": {"r²SCAN+rVV10": -3.22, "optB88-vdW": -2.94, "rev-vdW-DF2": -2.77, "RPBE": -1.18}, "agreement": "The slab's 3 methods with dispersion agree on the sign, and span 0.45 eV, or 14% of r²SCAN+rVV10's value. RPBE, without dispersion, has the same sign as r²SCAN+rVV10."}, "relaxed_poses_above_the_lowest_in_r²SCAN+rVV10_eV": "0.00 (it reacted), 0.02, 0.02, 0.02, 0.20, 0.20. These are the relaxations' own energies, before any search for a lower magnetic state.", "held_by": "1 bond between its O and the face's Al, 3 bonds between its Cl and the face's Al, 1 bond between its Mo and the face's Ni and 2 bonds between its Mo and the face's Al", "shortest_distances_Å": {"its O to the face's Al": 1.83, "its Cl to the face's Al": 2.25, "its Mo to the face's Ni": 2.59}, "its_most_stretched_bond": "Mo–Cl, by 18%", "states": {"the surface alone": {"bonded_neighbours_Å": {"Al57": "Ni54 2.48, Ni51 2.48, Ni49 2.48, Ni52 2.48, Ni38 2.56, Ni36 2.56, Al59 2.86, Al63 2.86, Al41 2.91, Al44 2.91", "Al58": "Ni50 2.48, Ni53 2.48, Ni51 2.48, Ni52 2.48, Ni35 2.56, Ni37 2.56, Al60 2.86, Al64 2.86, Al43 2.91, Al42 2.91"}, "bader_charges_e": {"Al57": 1.51, "Al58": 1.51}, "work_function_eV": 4.87, "dipole_e_Å": 0.08}, "the free molecule": {"bonded_neighbours_Å": {"Mo65": "O66 1.65, Cl70 2.29, Cl67 2.29, Cl69 2.29, Cl68 2.29", "O66": "Mo65 1.65", "Cl70": "Mo65 2.29"}, "bader_charges_e": {"Mo65": 2.39, "O66": -0.65, "Cl70": -0.44}, "homo_lumo_gap_eV": {"r²SCAN+rVV10": 1.66}}, "the bound molecule": {"bonded_neighbours_Å": {"Al57": "O66 1.83, Ni52 2.47, Ni54 2.49, Ni49 2.57, Ni51 2.60, Ni36 2.61, Ni38 2.63, Al63 2.88, Al59 2.91, Al41 3.01, Al44 3.02, Mo65 3.05", "Al58": "Cl70 2.25, Ni51 2.46, Ni52 2.49, Ni50 2.49, Ni53 2.56, Ni37 2.64, Ni35 2.65, Al64 2.88, Al60 2.89, Al42 3.03, Al43 3.06", "Mo65": "O66 1.80, Cl67 2.30, Cl68 2.45, Cl69 2.46, Cl70 2.69, Ni51 2.59, Al57 3.05, Al59 3.30", "O66": "Mo65 1.80, Al57 1.83", "Cl70": "Al58 2.25, Mo65 2.69"}, "bader_charges_e": {"Al57": 1.94, "Al58": 1.89, "Mo65": 1.82, "O66": -1.18, "Cl70": -0.77, "sum over the atoms from the gas": -2.04}, "moments_muB": {"cell": 1.45, "Al57": 0.01, "Al58": 0.0, "Mo65": 1.24, "O66": 0.0, "Cl70": 0.01}, "work_function_eV": 5.73, "dipole_e_Å": -0.36}}, "vibrations": {"method": "r²SCAN+rVV10, harmonic, with imaginary wavenumbers written as negative", "moving_atoms": "Cl4MoO", "zero_point_energy_less_the_reactants_eV": -0.01, "wavenumbers_per_cm": [618, 403, 369, 273, 267, 253, 229, 219, 204, 166, 124, 110, 95, 93, 83, 61, 52, 44]}, "positions_Å": "Al57 4.25 6.07 12.27; Al58 7.16 2.00 12.29; Al59 7.16 6.05 12.23; Al64 4.28 2.03 12.24; Mo65 5.44 4.30 14.44; O66 4.21 5.53 14.01; Cl67 5.74 4.02 16.71; Cl68 7.20 6.01 14.54; Cl69 3.87 2.41 14.51; Cl70 7.36 2.41 14.50"}, "reactions": [{"sort": "scission of its Mo–O bond", "equation": "MoOCl₄ → MoCl₄* + O*", "reacting_bonds": {"where_the_path's_search_began": "with the molecule's Mo brought to an Al atom bonded to six Ni, and its O to an Al atom bonded to six Ni", "bonds_to_break": ["Mo65–O66"], "pairs_that_the_search_drew_together": ["Mo65–Al63", "O66–Al61"]}, "outcome": "One saddle was found on the path.", "values": [{"quantity": "barrier, from the bound molecule to the highest saddle", "eV": {"r²SCAN+rVV10": 0.26, "optB88-vdW": 0.43, "rev-vdW-DF2": 0.48, "RPBE": 0.49}, "agreement": "The slab's 3 methods with dispersion span 0.22 eV, or 85% of r²SCAN+rVV10's value."}, {"quantity": "energy of the highest saddle, from the reactants apart", "eV": {"r²SCAN+rVV10": -2.97, "optB88-vdW": -2.51, "rev-vdW-DF2": -2.29, "RPBE": -0.7}, "agreement": "The slab's 3 methods with dispersion agree on the sign, and span 0.68 eV, or 23% of r²SCAN+rVV10's value. RPBE, without dispersion, has the same sign as r²SCAN+rVV10."}, {"quantity": "reaction energy with all the products on the surface, from the reactants apart", "eV": {"r²SCAN+rVV10": -3.66, "optB88-vdW": -3.16, "rev-vdW-DF2": -2.93, "RPBE": -1.19}, "agreement": "The slab's 3 methods with dispersion agree on the sign, and span 0.73 eV, or 20% of r²SCAN+rVV10's value. RPBE, without dispersion, has the same sign as r²SCAN+rVV10."}], "states": [{"state": "the path's start", "is": "a minimum", "energy_eV": -3.08, "lengths_Å": {"Mo65–O66": 2.13, "Mo65–Al63": 3.67, "O66–Al61": 1.87}, "bonded_neighbours_Å": {"Al61": "O66 1.87, Ni55 2.44, Ni53 2.49, Ni40 2.49, Ni34 2.50, Ni50 2.58, Ni56 2.58, Al59 2.75, Al45 2.85, Al63 2.89, Al48 2.96, Mo65 2.90", "Al63": "Cl70 2.34, Ni49 2.48, Ni52 2.49, Ni50 2.53, Ni55 2.55, Ni34 2.57, Ni36 2.63, Al61 2.89, Al57 2.90, Al42 2.94, Al47 3.04", "Mo65": "O66 2.13, Cl69 2.33, Cl67 2.45, Cl70 2.54, Cl68 2.59, Ni50 2.54, Ni56 2.86, Al61 2.90, Al64 3.00", "O66": "Al61 1.87, Al59 1.99, Ni56 1.99, Mo65 2.13"}, "bader_charges_e": {"Al61": 2.0, "Al63": 1.83, "Mo65": 1.51, "O66": -1.5, "sum over the atoms from the gas": -2.67}, "moments_muB": {"cell": 1.92, "Al61": 0.0, "Al63": -0.01, "Mo65": 1.9, "O66": 0.03}, "work_function_eV": 5.83, "dipole_e_Å": -0.41, "other_bonds_since_the_reactants": "Ni50–Mo65, Ni56–Mo65, Ni56–O66, Al58–Cl68, Al59–O66, Al61–Mo65, Al63–Cl70, Al64–Mo65 and 1 more formed"}, {"state": "the saddle", "is": "a saddle", "energy_eV": -2.97, "lengths_Å": {"Mo65–O66": 2.6, "Mo65–Al63": 3.48, "O66–Al61": 1.81}, "imaginary_wavenumber_per_cm": 63, "bonded_neighbours_Å": {"Al61": "O66 1.81, Ni55 2.43, Ni34 2.51, Ni53 2.52, Ni40 2.54, Ni50 2.54, Ni56 2.63, Al59 2.75, Al63 2.87, Al45 2.88, Al48 2.98, Mo65 3.07", "Al63": "Cl70 2.30, Ni49 2.49, Ni52 2.51, Ni50 2.52, Ni55 2.54, Ni34 2.62, Ni36 2.67, Al61 2.87, Al57 2.93, Al42 2.98, Al47 3.08", "Mo65": "Cl69 2.32, Cl68 2.43, Cl67 2.45, Cl70 2.52, Ni50 2.51, Al61 3.07, Al64 3.08", "O66": "Al61 1.81, Al59 1.88, Ni56 1.97"}, "bader_charges_e": {"Al61": 1.98, "Al63": 1.86, "Mo65": 1.47, "O66": -1.56, "sum over the atoms from the gas": -2.75}, "moments_muB": {"cell": 2.88, "Al61": 0.0, "Al63": -0.01, "Mo65": 2.02, "O66": 0.03}, "work_function_eV": 5.75, "dipole_e_Å": -0.37, "other_bonds_since_the_reactants": "Ni50–Mo65, Ni56–O66, Al58–Cl68, Al59–O66, Al63–Cl70, Al64–Mo65 and Al64–Cl67 formed"}, {"state": "the path's end", "is": "a minimum", "energy_eV": -3.66, "lengths_Å": {"Mo65–O66": 3.88, "Mo65–Al63": 3.16, "O66–Al61": 1.8}, "bonded_neighbours_Å": {"Al61": "O66 1.80, Cl69 2.38, Ni55 2.48, Ni50 2.57, Ni53 2.62, Ni56 2.76, Ni34 2.87, Al63 2.88, Al59 3.02, Mo65 3.17", "Al63": "Ni49 2.46, Ni55 2.48, Ni50 2.48, Ni52 2.53, Ni36 2.56, Ni34 2.61, Cl70 2.48, Al57 2.87, Al61 2.88, Al47 2.96, Al42 3.02, Mo65 3.16", "Mo65": "Ni50 2.38, Cl69 2.41, Cl68 2.42, Cl70 2.44, Cl67 2.46, Al58 3.10, Al63 3.16, Al61 3.17", "O66": "Al59 1.76, Al61 1.80, Ni56 1.91"}, "bader_charges_e": {"Al61": 2.03, "Al63": 1.81, "Mo65": 1.25, "O66": -1.57, "sum over the atoms from the gas": -3.18}, "moments_muB": {"cell": 2.64, "Al61": -0.01, "Al63": -0.01, "Mo65": 2.02, "O66": 0.0}, "work_function_eV": 4.97, "dipole_e_Å": 0.03, "other_bonds_since_the_reactants": "Ni50–Mo65, Ni56–O66, Al58–Mo65, Al58–Cl68, Al59–O66, Al61–Mo65, Al61–Cl69, Al63–Cl70 and 1 more formed"}], "vibrations_at_its_top": {"method": "r²SCAN+rVV10, harmonic, with imaginary wavenumbers written as negative", "moving_atoms": "AlCl4MoO", "zero_point_energy_less_the_reactants_eV": -0.02, "wavenumbers_per_cm": [505, 453, 358, 338, 281, 271, 249, 237, 219, 208, 196, 162, 153, 142, 119, 110, 96, 56, 54, 47, -54]}, "positions_Å": {"the saddle": "Ni50 -0.07 8.13 11.84; Ni56 -2.84 8.24 11.93; Al58 1.41 10.06 12.38; Al59 -4.20 6.11 12.33; Al61 -1.45 6.01 12.12; Al63 1.40 6.13 12.28; Al64 -1.41 10.25 12.23; Mo65 -0.68 8.06 14.28; O66 -2.68 6.76 13.23; Cl67 -2.05 10.08 14.48; Cl68 1.21 9.52 14.72; Cl69 -1.61 7.24 16.24; Cl70 0.93 6.14 14.52", "the path's end": "Ni56 -2.94 8.23 11.93; Al58 1.46 10.15 12.24; Al59 -4.36 6.00 12.14; Al61 -1.38 6.08 12.64; Al63 1.47 6.03 12.23; Al64 -1.42 10.12 12.31; Mo65 0.36 8.13 14.31; O66 -3.02 6.69 13.05; Cl67 -1.55 9.65 14.63; Cl68 1.77 10.08 14.61; Cl69 -0.90 6.18 14.97; Cl70 2.27 6.63 14.50"}}, {"sort": "scission of its Mo–Cl bond", "equation": "MoOCl₄ → MoOCl₃* + Cl*", "reacting_bonds": {"where_the_path's_search_began": "with only the ligand brought to an Al atom bonded to six Ni", "bonds_to_break": ["Mo65–Cl68"], "pairs_that_the_search_drew_together": ["Cl68–Al60"]}, "outcome": "One saddle was found on the path.", "values": [{"quantity": "barrier, from the bound molecule to the highest saddle", "eV": {"r²SCAN+rVV10": 0.02, "optB88-vdW": 0.07, "rev-vdW-DF2": 0.01, "RPBE": 0.05}, "agreement": "The slab's 3 methods with dispersion span 0.06 eV."}, {"quantity": "energy of the highest saddle, from the reactants apart", "eV": {"r²SCAN+rVV10": -3.21, "optB88-vdW": -2.87, "rev-vdW-DF2": -2.77, "RPBE": -1.14}, "agreement": "The slab's 3 methods with dispersion agree on the sign, and span 0.44 eV, or 14% of r²SCAN+rVV10's value. RPBE, without dispersion, has the same sign as r²SCAN+rVV10."}, {"quantity": "reaction energy with all the products on the surface, from the reactants apart", "eV": {"r²SCAN+rVV10": -3.51, "optB88-vdW": -3.11, "rev-vdW-DF2": -3.03, "RPBE": -1.29}, "agreement": "The slab's 3 methods with dispersion agree on the sign, and span 0.48 eV, or 14% of r²SCAN+rVV10's value. RPBE, without dispersion, has the same sign as r²SCAN+rVV10."}], "notes": ["In the potential, 6 of the 17 paths that were found reached the product with no saddle."], "states": [{"state": "the saddle", "is": "a saddle", "energy_eV": -3.21, "lengths_Å": {"Mo65–Cl68": 3.09, "Cl68–Al60": 4.29}, "imaginary_wavenumber_per_cm": 53, "bonded_neighbours_Å": {"Al60": "Cl67 2.35, Ni53 2.48, Ni55 2.49, Ni54 2.49, Ni52 2.55, Ni39 2.62, Ni37 2.62, Al62 2.85, Al58 2.88, Al44 3.02, Al45 3.03", "Mo65": "O66 1.75, Cl69 2.31, Cl67 2.44, Cl70 2.45, Ni54 2.49, Al57 2.93, Al59 3.24", "Cl68": "Al62 2.32, Ni56 2.44"}, "bader_charges_e": {"Al60": 1.84, "Mo65": 1.78, "Cl68": -0.75, "sum over the atoms from the gas": -1.97}, "moments_muB": {"cell": 0.89, "Al60": -0.01, "Mo65": 0.78, "Cl68": 0.0}, "work_function_eV": 5.5, "dipole_e_Å": -0.24, "other_bonds_since_the_reactants": "Ni54–Mo65, Ni56–Cl68, Al57–Mo65, Al57–O66, Al59–Mo65, Al59–Cl70, Al60–Cl67 and Al62–Cl68 formed"}, {"state": "the path's end", "is": "a minimum", "energy_eV": -3.51, "lengths_Å": {"Mo65–Cl68": 4.61, "Cl68–Al60": 6.08}, "bonded_neighbours_Å": {"Al60": "Cl67 2.40, Ni53 2.45, Ni55 2.46, Ni54 2.50, Ni52 2.55, Ni37 2.60, Ni39 2.61, Al62 2.85, Al58 2.88, Al45 2.98, Al44 3.00, Mo65 3.28", "Mo65": "O66 1.78, Cl69 2.31, Cl67 2.44, Cl70 2.47, Ni54 2.32, Al57 2.89, Al59 3.19, Al60 3.28", "Cl68": "Al64 2.31, Ni56 2.39, Ni50 2.44"}, "bader_charges_e": {"Al60": 1.86, "Mo65": 1.68, "Cl68": -0.71, "sum over the atoms from the gas": -2.15}, "moments_muB": {"cell": 0.72, "Al60": -0.01, "Mo65": 0.61, "Cl68": 0.0}, "work_function_eV": 5.17, "dipole_e_Å": -0.07, "other_bonds_since_the_reactants": "Ni50–Cl68, Ni54–Mo65, Ni56–Cl68, Al57–Mo65, Al57–O66, Al59–Mo65, Al59–Cl70, Al60–Mo65 and 2 more formed"}]}], "rates": {"about": "Rates are by transition-state theory, from each named method's energies on r²SCAN+rVV10's structures, with a value for each temperature. The spread is the range of the methods' logarithms. rev-vdW-DF2 and optB88-vdW are close kin, so their agreement shows little. Gases are ideal, with their translation, rigid rotation, symmetry number and spin. Calculated vibrations are r²SCAN+rVV10's harmonic ones, of the whole molecule and of the surface's light atoms that it engages. A small imaginary one counts as real, and any under 50 cm⁻¹ is raised to that. Every site is taken to cover 0.2 nm², to match the calculated one, to ignore its neighbours and to trap each molecule that strikes it while it's empty. Desorption follows from that by detailed balance. “At once” marks a constant over kT/h, about 10¹³ s⁻¹, where this theory fails and no spread is given. A reaction's rate is how fast an unreacted site is converted for good, if that were its only reaction. A product can fall back until its by-product leaves, or until a further step uses it up, which is assumed to take a second. Only the time that a site spends unreacted is counted, so a rate can exceed that step's. The rate includes the wait for a molecule, so it can't exceed the collisions, and methods that all reach that limit may still differ on the barrier. Tunnelling, other conformers and a weakly bound molecule's free gliding are left out, so the spread isn't the whole error. These are single steps on an ideal face, and not rates of growth.", "celsius": [150, 250, 350, 450], "gas_pressure_Pa": 10, "log10_collisions_with_a_site_per_second": [4.2, 4.2, 4.1, 4.1], "the_whole_molecule": {"vibrations": "calculated", "entropy_of_adsorption_J_per_mol_K_at_250_C_and_1_bar": -176, "desorption": {"log10_prefactor_per_second_at_250_C": 17.1, "arrhenius_activation_energy_eV_at_250_C": {"r²SCAN+rVV10": 3.13, "rev-vdW-DF2": 2.68, "optB88-vdW": 2.85}, "log10_rate_constant_per_second": {"r²SCAN+rVV10": [-20.2, -13.0, -8.2, -4.7], "rev-vdW-DF2": [-14.8, -8.7, -4.6, -1.6], "optB88-vdW": [-16.8, -10.3, -5.9, -2.8], "spread": [5.4, 4.3, 3.6, 3.1]}}, "log10_share_of_sites_taken_if_it_did_not_react": {"r²SCAN+rVV10": [0.0, 0.0, 0.0, 0.0], "rev-vdW-DF2": [0.0, 0.0, 0.0, 0.0], "optB88-vdW": [0.0, 0.0, 0.0, 0.0], "spread": [0.0, 0.0, 0.0, 0.0]}}, "reactions": [{"equation": "MoOCl₄ → MoCl₄* + O*", "note": "By r²SCAN+rVV10 at 250 °C its product mostly falls back, so its rate rests on the assumed further step, and would be higher if that is quicker, as when its parts move apart on the metal or one of them desorbs.", "vibrations": "calculated", "over_its_transition_state_from_the_bound_molecule": {"log10_prefactor_per_second_at_250_C": 12.5, "arrhenius_activation_energy_eV_at_250_C": {"r²SCAN+rVV10": 0.25, "rev-vdW-DF2": 0.48, "optB88-vdW": 0.43}, "log10_rate_constant_per_second": {"r²SCAN+rVV10": [9.4, 10.0, 10.4, 10.7], "rev-vdW-DF2": [6.8, 7.9, 8.6, 9.1], "optB88-vdW": [7.4, 8.3, 9.0, 9.5], "spread": [2.6, 2.1, 1.8, 1.6]}}, "log10_reverse_rate_constant_per_second": {"r²SCAN+rVV10": [5.0, 6.5, 7.6, 8.4], "rev-vdW-DF2": [5.6, 7.0, 8.0, 8.7], "optB88-vdW": [5.4, 6.9, 7.9, 8.6], "spread": [0.6, 0.5, 0.4, 0.3]}, "log10_rate_of_first_reaching_its_product_per_site_per_second": {"r²SCAN+rVV10": [4.2, 4.2, 4.1, 4.1], "rev-vdW-DF2": [4.2, 4.2, 4.1, 4.1], "optB88-vdW": [4.2, 4.2, 4.1, 4.1], "spread": [0.0, 0.0, 0.0, 0.0]}, "log10_rate_per_site_per_second_if_it_were_the_only_reaction": {"r²SCAN+rVV10": [4.0, 3.4, 2.8, 2.3], "rev-vdW-DF2": [1.2, 0.8, 0.6, 0.4], "optB88-vdW": [1.9, 1.4, 1.1, 0.8], "spread": [2.8, 2.6, 2.2, 1.9]}}, {"equation": "MoOCl₄ → MoOCl₃* + Cl*", "note": "By r²SCAN+rVV10 at 150 °C its product mostly falls back, so its rate rests on the assumed further step, and would be higher if that is quicker, as when its parts move apart on the metal or one of them desorbs.", "vibrations": "calculated", "over_its_transition_state_from_the_bound_molecule": {"log10_prefactor_per_second_at_250_C": 12.2, "log10_rate_constant_per_second": {"r²SCAN+rVV10": [12.0, 12.1, 12.1, 12.1], "rev-vdW-DF2": [12.1, 12.1, 12.2, 12.2], "optB88-vdW": [11.4, 11.6, 11.7, 11.7], "spread": [0.7, 0.5, 0.5, 0.5]}}, "log10_rate_per_site_per_second_if_it_were_the_only_reaction": {"r²SCAN+rVV10": [3.1, 2.5, 2.0, 1.7], "rev-vdW-DF2": [2.8, 2.2, 1.8, 1.5], "optB88-vdW": [1.7, 1.4, 1.1, 0.9], "spread": [1.4, 1.1, 0.9, 0.8]}}]}, "run_times": ["placing of the adsorbate's starts, by geometry alone: 2 s on 4 vCPUs (Intel Xeon).", "relaxations with a learned potential, and not DFT, 2 runs (70 atoms): 1 to 18 s each on one shared H100.", "anneals by molecular dynamics, and relaxations with a learned potential, and not DFT, 3 runs (70 atoms): 41 to 55 s each on one shared H100.", "search for poses with the learned potential PET-MAD-S 1.6.0 and D3 (70 atoms): 391 s on 16 vCPUs (Intel Xeon).", "r²SCAN+rVV10 relaxation, with the learned potential PET-MAD choosing the steps, 10 runs (64 to 70 atoms): 118 to 1,374 s each on 16 vCPUs (AMD EPYC, Intel Xeon).", "r²SCAN+rVV10 single point, with a search for lower electronic states, 17 runs (64 to 70 atoms): 396 to 2,468 s each on 16 vCPUs (AMD EPYC, Intel Xeon).", "r²SCAN+rVV10 relaxation of a molecule in the DFT code, with the learned potential PET-MAD choosing the steps (6 atoms): 19 s on 8 vCPUs (AMD EPYC).", "r²SCAN+rVV10 single point of a molecule in the DFT code, with a search for lower electronic states (6 atoms): 23 s on 8 vCPUs (AMD EPYC).", "search for the step's paths with the learned potential PET-MAD and D3(BJ), 2 runs (70 atoms): 1,734 to 2,235 s each on 16 vCPUs (Intel Xeon).", "r²SCAN+rVV10 search for saddles and their ends in the DFT code, with the learned potential PET-MAD choosing the steps, 4 runs (70 atoms): 1,265 to 7,017 s each on 32 vCPUs (AMD EPYC, Intel Xeon).", "rev-vdW-DF2 single point of a molecule in the DFT code, with a search for lower electronic states (6 atoms): 56 s on 8 vCPUs (Intel Xeon).", "optB88-vdW single point of a molecule in the DFT code, with a search for lower electronic states (6 atoms): 19 s on 8 vCPUs (AMD EPYC).", "RPBE single point of a molecule in the DFT code, with a search for lower electronic states (6 atoms): 34 s on 8 vCPUs (Intel Xeon).", "rev-vdW-DF2 single point, with a search for lower electronic states, 2 runs (64 to 70 atoms): 223 to 301 s each on 16 vCPUs (AMD EPYC).", "optB88-vdW single point, with a search for lower electronic states, 2 runs (64 to 70 atoms): 431 to 924 s each on 16 vCPUs (Intel Xeon).", "RPBE single point, with a search for lower electronic states, 2 runs (64 to 70 atoms): 211 to 217 s each on 16 vCPUs (AMD EPYC, Intel Xeon).", "rev-vdW-DF2 single points on 3 structures in the DFT code, with a search for lower electronic states, 2 runs (70 atoms): 1,156 to 1,554 s each on 16 vCPUs (AMD EPYC, Intel Xeon).", "optB88-vdW single points on 3 structures in the DFT code, with a search for lower electronic states, 2 runs (70 atoms): 865 to 1,887 s each on 16 vCPUs (AMD EPYC, Intel Xeon).", "RPBE single points on 3 structures in the DFT code, with a search for lower electronic states, 2 runs (70 atoms): 1,588 to 2,325 s each on 16 vCPUs (Intel Xeon).", "r²SCAN+rVV10 force constants by finite differences in the DFT code, 6 runs (64 to 70 atoms): 163 to 5,821 s each on 16 vCPUs (AMD EPYC, Intel Xeon).", "r²SCAN+rVV10 force constants by finite differences in the DFT code (6 atoms): 155 s on 8 vCPUs (AMD EPYC)."]}